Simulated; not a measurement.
{"material": "amorphous Ta₆₂Mg₃₈ oxide", "family": "amorphous high-κ oxides", "design": {"base": "Ta", "second": "Mg", "second_percent": 38, "third": null, "third_percent": 0, "fourth": null, "fourth_percent": 0, "nitrogen": 0}, "nominal_atomic_percent": {"Mg": 12.97, "O": 65.87, "Ta": 21.16}, "method": "One cell of this glass, which learned potentials quenched from the melt and DFT then relaxed. One cell's values scatter about the glass's. Springs kept the hot anions from pairing. So fast a quench leaves more disorder than a real glass has, and the composition may really crystallise or unmix. VASP then calculated the cells in r²SCAN+rVV10 at one k-point, without spin. A cell counts as relaxed if no force is over 0.15 eV/Å. A learned potential proposes how the ions follow a strain or a field, and directions in which it slides are pinned. That can leave one cell's modulus a fifth too high. The moduli are Voigt's averages, an upper bound. Neighbours are counted within 1.32 times the cation's usual distance to its three nearest anions, and their means are over the cations. The mean bond length averages each kind of bond's median. The formation energy is from the elements' crystals and molecules, whose runs had their own cutoff and k-meshes, with no correction. The electrons' responses are plain r²SCAN's. The spectrum is of independent electrons on a finer mesh, with the empty bands raised by HSE06's shift. Tauc's line is fitted where α is 30,000 to 200,000 per cm, and no gap is given where it ends well below the cells' lowest transitions. The index is at 633 nm, from ε∞ in a finite field, with that spectrum's dispersion.", "check_against_measurements": {"summary": "Against measurements on dense films and bulk glasses of oxides and oxynitrides, this method's mean error, and its root-mean-square error in a change, were: density 1% low and 5% (45 cases); Young's modulus 18% low and 21% (29 cases); index 1% high and 3% (34 cases); dielectric constant κ 3% low and 37% (76 cases); Tauc gap 13% low and 23% (31 cases, and 1 with no value). Over amorphous materials of all sorts, they were 1% high and 2% for 50 bond lengths, and 1% high and 13% for 53 coordination numbers. No formation energy or thermal conductivity was compared.", "properties": {"density": {"bar": "met", "least_change_taken_as_resolved": "12%"}, "Young's modulus": {"bar": "missed, with an error in a change of 21% (23% among films), against a bar of 11% and 64% for predicting no change", "least_change_taken_as_resolved": "26%"}, "refractive index": {"bar": "missed, with an error in a change of 4.1% among films, against a bar of 3.5% and 19% for predicting no change", "least_change_taken_as_resolved": "7%"}, "dielectric constant κ": {"bar": "missed, with an error in a change of 37% (45% among films), against a bar of 15% and 90% for predicting no change", "least_change_taken_as_resolved": "57%"}, "Tauc gap": {"bar": "missed, with an error in a change of 23%, against a bar of 9% and 39% for predicting no change", "least_change_taken_as_resolved": "26%"}, "mean bond length": {"bar": "missed, with an error in a change of 2.7% among films, against a bar of 2% and 22% for predicting no change", "least_change_taken_as_resolved": "4%"}, "mean coordination number": {"bar": "missed, with an error in a change of 13% (15% among films), against a bar of 10% and 69% for predicting no change", "least_change_taken_as_resolved": "17%"}}}, "atoms_in_the_cell": {"Mg": 13, "O": 68, "Ta": 22}, "density_g_per_cm3": 6.999, "youngs_modulus_gpa": 121.206, "mean_coordination": 5.514, "mean_bond_length_angstrom": 2.0, "formation_energy_ev_per_atom": -3.049, "bulk_modulus_gpa": 92.405, "shear_modulus_gpa": 47.295, "failures": [], "structure_from_the_learned_potential": {"cubic_cell_side_angstrom": 11.026, "positions_angstrom": {"Mg": [[6.688, 8.222, 9.211], [2.811, 0.116, 1.224], [2.032, 9.487, 5.845], [9.126, 2.219, 8.384], [4.539, 5.834, 10.282], [0.277, 6.157, 10.967], [7.872, 11.011, 10.507], [3.198, 5.592, 1.859], [5.268, 6.646, 6.832], [10.404, 7.71, 4.916], [8.835, 2.523, 3.27], [2.07, 5.93, 4.647], [3.078, 10.81, 9.119]], "O": [[10.517, 2.768, 2.124], [8.181, 3.575, 1.467], [0.241, 2.777, 4.579], [2.268, 6.477, 8.514], [1.683, 6.651, 1.221], [7.446, 0.93, 2.982], [3.679, 3.435, 6.257], [8.796, 3.986, 4.714], [3.275, 4.531, 0.058], [8.962, 7.805, 7.527], [3.141, 8.963, 1.668], [2.525, 1.731, 3.902], [1.091, 0.177, 5.786], [6.827, 9.332, 0.303], [6.638, 4.952, 3.272], [10.851, 6.791, 9.132], [10.432, 2.85, 6.931], [1.342, 0.591, 9.894], [5.652, 8.506, 7.398], [0.084, 5.82, 4.484], [9.29, 9.442, 5.379], [2.068, 2.027, 1.278], [6.555, 4.901, 6.469], [7.332, 10.675, 6.425], [9.353, 0.892, 4.483], [1.346, 4.696, 6.312], [7.448, 1.373, 9.073], [4.315, 0.543, 5.987], [8.522, 7.616, 10.152], [4.925, 7.762, 10.236], [7.746, 6.61, 1.423], [0.962, 8.417, 3.671], [9.691, 0.532, 7.325], [0.661, 4.023, 0.115], [7.783, 9.836, 8.845], [6.317, 4.679, 10.381], [4.638, 5.369, 8.342], [10.656, 9.537, 8.602], [8.34, 4.116, 8.541], [5.02, 6.005, 1.25], [8.622, 6.809, 4.649], [5.456, 3.326, 1.565], [6.31, 1.06, 0.267], [5.45, 2.388, 4.035], [9.703, 2.075, 10.291], [3.8, 1.863, 10.09], [1.341, 8.699, 10.29], [5.526, 2.848, 8.242], [2.148, 4.42, 3.081], [0.748, 8.005, 6.453], [4.451, 0.448, 2.278], [3.928, 9.108, 5.278], [0.923, 10.277, 1.276], [8.451, 9.312, 2.71], [2.159, 3.602, 8.723], [5.557, 8.447, 2.374], [3.425, 6.812, 3.466], [2.454, 9.426, 7.881], [5.052, 10.987, 8.314], [5.935, 6.914, 4.958], [9.713, 5.492, 6.996], [9.465, 10.138, 0.105], [9.487, 5.178, 10.548], [6.248, 9.687, 4.546], [3.459, 6.196, 6.101], [7.082, 6.389, 8.503], [10.423, 7.83, 1.184], [4.078, 10.409, 10.79]], "Ta": [[5.851, 1.575, 2.098], [5.538, 10.076, 6.435], [7.465, 5.461, 4.835], [3.975, 2.085, 5.054], [10.658, 1.252, 5.835], [1.317, 2.817, 2.868], [4.911, 8.967, 0.608], [8.976, 9.671, 7.471], [9.801, 3.489, 0.38], [6.502, 4.474, 8.413], [5.616, 1.375, 9.412], [10.529, 4.487, 5.674], [1.195, 8.042, 8.28], [4.768, 7.972, 3.983], [8.051, 10.327, 4.18], [2.864, 4.956, 7.409], [9.067, 6.18, 8.739], [0.229, 10.221, 10.438], [6.56, 4.969, 1.328], [2.346, 3.09, 10.504], [8.565, 8.222, 0.905], [1.299, 8.392, 1.868]]}}, "structure_relaxed_by_dft": {"cubic_cell_side_angstrom": 10.851, "positions_angstrom": {"Mg": [[6.586, 8.161, 9.158], [2.764, 0.115, 1.667], [2.01, 9.358, 5.796], [9.136, 2.271, 8.231], [3.9, 6.121, 9.907], [0.256, 6.034, 0.11], [7.772, 0.02, 10.391], [3.258, 5.29, 1.749], [5.109, 6.56, 6.616], [10.289, 7.592, 4.831], [8.612, 2.453, 3.3], [2.104, 5.696, 4.479], [3.136, 10.802, 8.981]], "O": [[10.197, 2.404, 2.16], [7.924, 3.325, 1.465], [0.398, 2.833, 4.471], [2.417, 6.426, 8.513], [1.828, 6.564, 1.16], [7.261, 1.012, 3.136], [3.192, 3.154, 6.206], [8.568, 3.975, 4.565], [3.082, 4.429, 10.72], [8.669, 7.682, 7.451], [3.224, 8.829, 2.013], [2.238, 1.297, 3.414], [1.504, 0.487, 5.733], [6.792, 9.244, 0.275], [6.404, 4.872, 3.074], [10.779, 6.575, 9.024], [10.248, 2.904, 6.715], [1.307, 0.742, 9.667], [5.6, 8.32, 7.323], [0.12, 5.742, 4.168], [9.242, 9.28, 5.335], [2.162, 1.91, 1.074], [6.564, 5.119, 6.379], [7.298, 10.532, 6.311], [9.325, 0.885, 4.453], [1.195, 4.866, 6.251], [7.535, 1.424, 8.964], [4.164, 0.475, 6.045], [8.614, 7.6, 10.038], [4.723, 7.918, 10.098], [7.589, 6.377, 1.263], [1.046, 8.345, 3.74], [9.764, 0.535, 7.212], [0.659, 3.912, 0.721], [7.706, 9.748, 8.737], [6.217, 3.814, 10.116], [4.563, 5.203, 8.207], [10.522, 9.368, 8.567], [8.327, 4.148, 8.325], [4.926, 5.84, 0.8], [8.514, 6.773, 4.325], [5.105, 3.271, 1.596], [6.178, 1.125, 0.287], [4.802, 2.136, 3.946], [9.775, 2.059, 10.094], [3.734, 1.962, 9.524], [1.334, 8.581, 10.235], [5.688, 2.746, 7.678], [2.272, 4.178, 3.078], [0.711, 7.932, 6.451], [4.662, 0.071, 2.232], [3.857, 8.941, 5.235], [0.972, 10.109, 1.352], [8.328, 9.222, 2.701], [1.645, 3.643, 8.577], [5.665, 8.185, 2.24], [3.46, 6.535, 3.323], [2.487, 9.343, 7.821], [5.169, 10.849, 8.305], [5.78, 6.906, 4.756], [9.543, 5.583, 6.739], [9.384, 10.092, 0.215], [9.39, 5.035, 10.469], [6.116, 9.58, 4.485], [3.398, 5.959, 5.969], [6.955, 6.225, 8.868], [10.286, 7.637, 1.35], [3.722, 10.379, 10.792]], "Ta": [[5.705, 1.564, 2.167], [5.455, 9.911, 6.386], [7.253, 5.528, 4.6], [3.344, 1.746, 4.997], [10.664, 1.326, 5.721], [1.227, 2.755, 2.555], [4.854, 9.082, 0.677], [8.902, 9.552, 7.384], [9.604, 3.36, 0.479], [6.415, 4.417, 8.255], [5.711, 1.598, 9.205], [10.297, 4.523, 5.435], [1.26, 7.945, 8.26], [4.581, 7.936, 3.731], [7.944, 10.194, 4.207], [2.734, 4.767, 7.29], [8.971, 6.098, 8.599], [0.267, 10.177, 10.335], [6.359, 4.747, 1.118], [2.24, 2.905, 10.199], [8.404, 8.042, 0.974], [1.315, 8.239, 1.916]]}}, "run_times": ["melt and quench on the learned potential PET-MAD-S 1.6 (with VASP's single points, to correct its pressure), 6 runs (96 to 103 atoms): 3,627 to 8,147 s each on 4 vCPUs (AMD EPYC, Intel Xeon).", "r²SCAN+rVV10 relaxation in VASP, 6 runs (96 to 103 atoms): 409 to 1,597 s each on 16 vCPUs (AMD EPYC, Intel Xeon).", "r²SCAN response to a field in VASP, 4 runs (96 to 103 atoms): 780 to 2,538 s each on 16 vCPUs (AMD EPYC, Intel Xeon).", "r²SCAN+rVV10 force constants in VASP, 4 runs (96 to 103 atoms): 432 to 883 s each on 16 vCPUs (AMD EPYC, Intel Xeon).", "r²SCAN+rVV10 elastic constants in VASP, 6 runs (96 to 103 atoms): 751 to 1,763 s each on 16 vCPUs (AMD EPYC, Intel Xeon).", "HSE06 levels in VASP, 4 runs (96 to 103 atoms): 125 to 391 s each on 16 vCPUs (AMD EPYC).", "r²SCAN optical spectrum in VASP, 4 runs (96 to 103 atoms): 365 to 816 s each on 16 vCPUs (AMD EPYC, Intel Xeon)."]}